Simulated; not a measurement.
{"fragment": "cyclo[CCCHCHCHCH]", "formula": "C6H4", "face": "C54-TiSi₂(111)", "about": "Part of a network of reactions for the thermal atomic layer deposition of TiSi2 on itself. The slab was cut from the crystal at rev-vdW-DF2's lattice (a = 4.805, b = 8.267, c = 8.541 Å), and is 6.9 Å thick, with its lowest 42% of atoms held and Si outermost. In rev-vdW-DF2 it had the lowest surface energy of 26 endings of 9 low-index faces that aren't polar, each in its smallest cell, at chemical potentials midway between those of the film's equilibria with its two neighbouring solids. In rev-vdW-DF2's tests of this slab with Cl, CO and an adatom, a finer k-mesh than the energies' moved an energy of adsorption by up to 0.01 eV (1.1%), a wider cell (where the site was the same) by 0.006 eV (0.5%), and more held layers by 0.04 eV (3.5%), where the percentages are of those energies' mean size. The film is taken to be this form of the crystal, though it may grow in another, or be amorphous.", "method": "Plane-wave PAW DFT. rev-vdW-DF2 made the structures and vibrations, from starts that learned potentials proposed, and r²SCAN+rVV10, optB88-vdW and RPBE are single points on those structures. optB88-vdW is close kin to rev-vdW-DF2, so their agreement shows little, and RPBE has no dispersion, so it binds large fragments too weakly. A star marks what is adsorbed. Each fragment is alone in its cell on a clean face, where a film that grows is crowded and rough. Energies are electronic, with no zero-point energy unless they say so. The slab is Ti24Si48, with its lowest 30 atoms held, in a cell of 1.36 nm² by 25 Å, with a dipole correction. Its k-mesh is 2×2 shifted for structures and 3×3 for energies, which are extrapolated from a Gaussian smearing of 0.2 eV. Each energy had a search for lower electronic states. rev-vdW-DF2's also tested for a magnet, and the other methods have spin only where it found one. Free molecules and solids were relaxed in rev-vdW-DF2 too, in cells and meshes of their own, and each method has one cutoff for them and the slab. Atoms count as bonded within 1.22 times the sum of their covalent radii plus 0.1 Å, and hollows of different stacking aren't told apart. Wavenumbers are with the slab held still, so by the reduced mass the stretch of a bond to one of its atoms is too low, by up to about half where that atom is much the lighter.", "search": "The learned potential PET-MAD relaxed 112 starts, which were made by docking it at random sites. It then tried 96 changes to the lowest. Another learned potential relaxed 144 more starts. DFT relaxed 3 of the proposed structures.", "known_errors": ["Against 9 binding energies of H, O and small molecules on Ru, Rh and Ir, derived from measurements, the mean absolute error was 0.33 eV (29% of the mean size) in rev-vdW-DF2, 0.49 (43%) in r²SCAN+rVV10, 0.33 (29%) in optB88-vdW and 0.29 (25%) in RPBE. In rev-vdW-DF2, all of them were too strong. RPBE's error is mostly that of NH₃ and two alkanes, which it binds too weakly or not at all. In rev-vdW-DF2, 7 differences between them of over 0.2 eV (0.61 on average) were 25% off, and 100% had the right sign. So rev-vdW-DF2 missed our pass mark (0.2 eV and 25%, with differences under 50% off and 85% right in sign). Trends between faces are barely tested. No measured case had a halogen, a precursor or a large ligand, or was on Mo or a compound.", "A random 75 early fragments were searched again, about three times as hard and from another seed. In rev-vdW-DF2 that found a state over 0.1 eV lower (3% of a mean formation energy) in 6 of them, by at most 0.8 eV. The larger ones among them had had about 50 to 65 starts on PET-MAD, where later ones have 112."], "first_starts_that_became_something_else_on_PET-MAD": {"cyclo[CCCCHCHCH]* + H*": 1}, "formation_energy_eV": {"reaction": "6 CH4(g) → cyclo[CCCHCHCHCH]* + 10 H2(g)", "rev-vdW-DF2": 6.3, "r²SCAN+rVV10": 7.25, "optB88-vdW": 6.18, "RPBE": 7.88, "range": "1.70 eV, 25% of their mean size (1.07 eV without RPBE)", "signs": "agree"}, "in_rev-vdW-DF2": {"bonded": "C to 1 Si and 1 Ti (×2)", "bonds_to_the_slab_Å": {"C1–Si(s)": [1.89], "C1–Ti(s)": [2.47], "C2–Si(s)": [1.93], "C2–Ti(s)": [2.5]}, "own_bonds_Å": {"C1–C2": 1.43, "C2–C3": 1.42, "C3–C5": 1.39, "C5–C7": 1.41, "C1–C9": 1.42, "C7–C9": 1.38}, "bader_charge_e": -1.44, "bader_charges_e": {"C1": -0.8, "C2": -0.72, "C3": -0.02, "C5": -0.01, "C7": -0.01, "C9": -0.01}, "work_function_eV": {"clean": 4.68, "with_it": 4.25}, "d_band_centre_of_the_bonded_atoms_when_clean_eV": 1.13, "largest_move_of_a_slab_atom_Å": 0.43, "wavenumbers_cm-1": "50 113 124 209 265 284 402 430 627 659 680 725 847 938 967 982 1001 1030 1108 1154 1212 1289 1390 1401 1503 1551 3046 3059 3082 3096", "poses_and_their_eV_above_it_on_the_structures_mesh": [["C to 1 Si and 1 Ti (×2)", 0.0], ["C to 1 Si and 1 Ti (×2)", 0.36]], "structure_Å": "C1 0.00 0.00 1.26; C2 1.42 0.06 1.17; C3 2.12 0.79 2.16; H4 3.21 0.87 2.10; C5 1.45 1.42 3.20; H6 2.01 1.97 3.96; C7 0.04 1.40 3.25; H8 -0.48 1.93 4.04; C9 -0.67 0.72 2.28; H10 -1.77 0.72 2.30; Ti(s) 0.50 0.92 -0.98; Si(s) -0.92 -1.13 0.06; Si(s) 2.31 -0.75 -0.34"}, "run_times": ["a search for a fragment's poses with the learned potential PET-MAD (82 atoms): 1,022 s on 16 vCPUs (AMD EPYC).", "relaxations with a learned potential, and not DFT (82 atoms): 24 s on one shared H100.", "rev-vdW-DF2 relaxation of a slab, 4 runs (72 to 82 atoms): 25 to 140 s each on 16 vCPUs (AMD EPYC, Intel Xeon).", "rev-vdW-DF2 single point on a slab, with a search for lower electronic states, 3 runs (72 to 82 atoms): 14 to 321 s each on 16 vCPUs (AMD EPYC).", "r²SCAN+rVV10 single point on a slab, with a search for lower electronic states, 2 runs (72 to 82 atoms): 85 to 152 s each on 16 vCPUs (AMD EPYC).", "optB88-vdW single point on a slab, with a search for lower electronic states, 2 runs (72 to 82 atoms): 27 to 33 s each on 16 vCPUs (AMD EPYC).", "RPBE single point on a slab, with a search for lower electronic states, 2 runs (72 to 82 atoms): 19 to 27 s each on 16 vCPUs (AMD EPYC).", "rev-vdW-DF2 force constants of an adsorbate by finite differences in the DFT code, 2 runs (82 atoms): 601 to 1,205 s each on 16 vCPUs (AMD EPYC, Intel Xeon)."]}